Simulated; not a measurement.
{"formula": "Nd", "space_group": "Im-3m", "property": "Bader charges", "method": {"name": "r²SCAN, with Bader's analysis of the density", "program": "our DFT code", "known_error": "In our tests on ten compounds of lanthanides with 4f in the core, our DFT code's charge on the lanthanide was 0.03 to 0.08 e higher than VASP's, and no other element's differed by more."}, "notes": ["A Bader charge is not an oxidation state: in a salt it's usually smaller, and in an alloy it also counts how the atoms share the space.", "Our own script averages the atoms' charges, and gives any maximum of the density on a bond between two like atoms of a non-metal or metalloid to those atoms.", "Electrons between the atoms, as in an electride, count as an atom's unless the density has a maximum there.", "The remaining notes are on the crystal's structure and ground state.", "A real form can lie above another if it is made at high pressure or temperature. DFT can also misrank two forms, as r²SCAN puts rutile above anatase, and hcp Co above bcc.", "Nd is calculated as trivalent, with its 4f electrons held in the core, so their moment and levels are left out. Its PAW file is pslibrary's, regenerated with an added f projector that was set by agreement with VASP."], "caution": "The crystal's structure or ground state is in some doubt; see the notes after the results.", "values": {"mean_charges_e": {"Nd": 0.0}, "mean_basin_volumes_Å3": {"Nd": 35.9}}, "structure": {"cell": {"a": 4.154}, "sites": [["Nd", "2a", 0, 0, 0]], "relaxed_in": "r²SCAN", "starting_structure": "a calculated one from the Materials Project"}, "ground_state": {"method": "r²SCAN", "program": "our DFT code", "energy_above_hull_meV_per_atom": 112, "magnetic_order_without_4f_moments": "ferromagnetic"}, "notes_on_the_results": {"notes": ["The remaining notes are on the crystal's structure and ground state.", "Another structure of this formula, a measured one (COD 9008526) in space group P6_3/mmc, lies 111 meV per atom below the crystal.", "DFT often gives a metal weak moments, outside its 4f shells, that the real one lacks, so this one's may not be real. In the real crystal, ordered 4f spins can induce such weak moments, and set their order."]}, "run_times": {"this_property": ["Our DFT code, r²SCAN single point with Bader charges (1 atom, 19×19×19 k-mesh, spin-polarised): 13 s on 4 vCPUs (AMD EPYC)."]}}